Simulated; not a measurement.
{"formula": "CuCoOS", "space_group": "P2_1/m", "property": "orbital make-up of the electronic states", "method": {"name": "r²SCAN, with Löwdin's projections of the states", "program": "our DFT code", "known_error": "In our tests on 61 crystals, our DFT code and VASP agreed within 0.05 eV on a centre and 1 point on a share nine times in ten, but another choice of orbitals often changes a share by 10 to 60% of itself, and typically moves a centre by 0.1 eV, or by 0.3 for an early metal's d and 0.7 for a metal's p."}, "notes": ["Our DFT code projects the states on free atoms' orbitals, made orthogonal by Löwdin's method, and our own script averages over energy, so counts and shares are approximate.", "A shell's centre is the mean energy of the middle 80% of its filled states, over all its element's atoms, and its marks are the means around their 10% and 90% points. Its count includes its share of the bonds, so a formally empty shell has one too.", "What a shell has below the lowest energy that is counted, as in the 2s bands of N, O and F, is left out, so its count can be short.", "Energies are from the Fermi level, and states are counted down to −12 eV. A shell may have gaps between its marks, so its centre is a mean and needn't be a level. Weight in a distant band can pull a mark far out, and the centre too.", "Densities of states are of both spins, and are converged to about 5%, except beside narrow peaks and in dips. Those at the Fermi level are averaged over about 0.1 eV, so beside a steep edge they take in its tail.", "The rest of the states lies in shells that aren't named, such as most elements' outer s, or in no orbital, as between the atoms. Most metals' empty p shells aren't projected on, so their neighbours' counts and shares take in part of that weight.", "The remaining notes are on the crystal's structure and ground state.", "Without a U, r²SCAN can turn an insulating sulfide or selenide with moments into a metal, as r²SCAN did GaV₄S₈ in our tests, though most such metals had no gap in HSE06 either.", "r²SCAN can give a metal moments that are too large, or that the real one lacks, and can choose the wrong order."], "values": {"filled_shells": {"Cu 3d": {"electrons_per_atom": 9.2, "centre_eV": -2.79, "lower_mark_eV": -5.7, "upper_mark_eV": -1.1}, "Co 3d": {"electrons_per_atom": 7.5, "centre_eV": -2.71, "lower_mark_eV": -4.9, "upper_mark_eV": -0.9}, "O 2p": {"electrons_per_atom": 5.1, "centre_eV": -4.43, "lower_mark_eV": -7.0, "upper_mark_eV": -1.0}, "S 3p": {"electrons_per_atom": 4.9, "centre_eV": -3.83, "lower_mark_eV": -5.8, "upper_mark_eV": -1.1}}, "states_at_the_fermi_level_per_eV_per_atom": 0.3, "mean_states_per_eV_per_atom_in_ranges_from_the_fermi_level": {"−1.5 to 0 eV": 0.92, "−0.3 to 0 eV": 0.3, "0 to 0.3 eV": 0.24, "0 to 1.5 eV": 0.45}, "shares_at_the_fermi_level_percent": {"Co 3d": 32, "Cu 3d": 27, "O 2p": 27, "S 3p": 9, "the rest": 5}, "states_at_the_fermi_level_per_eV_per_atom_of_its_element": {"Cu 3d": 0.33, "Co 3d": 0.39, "O 2p": 0.33, "S 3p": 0.11}}, "structure": {"cell": {"a": 3.708, "b": 3.568, "c": 8.789, "beta": 90.17}, "sites": [["Cu", "2e", 0.245, 0.25, 0.4366], ["Co", "2e", 0.1246, 0.25, 0.9027], ["O", "2e", 0.7469, 0.25, 0.4822], ["S", "2e", 0.2835, 0.25, 0.1522]], "relaxed_in": "r²SCAN", "starting_structure": "a calculated one from the Open Quantum Materials Database"}, "ground_state": {"method": "r²SCAN", "program": "our DFT code", "energy_above_hull_meV_per_atom": 468, "magnetic_order": "antiferromagnetic"}, "notes_on_the_results": {"notes": ["Within 1.5 eV of the Fermi level the density of states, per eV and atom and averaged over about 0.1 eV, is highest (1.51) at −1.25 eV. Within 1.5 eV of the Fermi level it is lowest (0.20) at +0.20 eV.", "The remaining notes are on the crystal's structure and ground state.", "The crystal's relaxation began in space group P4/nmm with 8 atoms in the primitive cell, and didn't keep that symmetry."]}, "run_times": {"this_property": ["Our DFT code, r²SCAN single point with density of states (16 atoms, 200 k-points, 1,296-point k-mesh for the density of states, spin-polarised): 2.3 min on 16 vCPUs (AMD EPYC)."]}}